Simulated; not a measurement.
{"formula": "Na3Si17", "space_group": "Fd-3m", "property": "relaxed structure and ground state", "method": {"name": "vdW-DF3-opt2", "program": "VASP 6.6.1", "in_general": "The crystal is relaxed with density functional theory in VASP, a plane-wave PAW code, using vdW-DF3-opt2, a nonlocal van der Waals functional, with spin. DFT starts from a learned potential's guess (PET-MAD or PET-OMat) where that lies near the starting structure, and from the starting structure too where the guess goes far. A few collinear magnetic orders are tried wherever a moment survives, and the relaxation keeps the starting symmetry unless such an order lowers it. All this is at 0 K, for perfectly ordered crystals, without zero-point energy, spin–orbit coupling or a Hubbard U. VASP gives the energies, forces and stresses, and our own optimiser moves the atoms and the cell, with the stress corrected for the finite cutoff."}, "structure": {"origin_choice": 2, "cell": {"a": 14.745}, "sites": [["Na", "8a", 0.125, 0.125, 0.125], ["Na", "16d", 0.5, 0.5, 0.5], ["Si", "8b", 0.375, 0.375, 0.375], ["Si", "32e", 0.2821, 0.2821, 0.2821], ["Si", "96g", 0.0675, 0.0675, 0.8712]], "relaxed_in": "vdW-DF3-opt2", "starting_structure": "a measured one from the Crystallography Open Database", "before_relaxation": {"space_group": "Fd-3m", "origin_choice": 2, "cell": {"a": 14.716}, "sites": [["Na", "8a", 0.125, 0.125, 0.125], ["Na", "16d", 0.5, 0.5, 0.5], ["Si", "8b", 0.375, 0.375, 0.375], ["Si", "32e", 0.282, 0.282, 0.282], ["Si", "96g", 0.0674, 0.0674, 0.8712]]}}, "values": {"volume_Å3_per_atom": 20.04, "density_g_per_cm3": 2.26, "formation_energy_eV_per_atom": 0.006, "band_gap_eV": 0.0, "magnetic_order": "none"}, "measured": ["Measured at an unlisted temperature: a = 14.716 Å (Stefanoski et al., Crystal Growth & Design, 2013; COD 4507227). The relaxed volume is 0.6% larger. In the measured cell, the relaxed fractional coordinates put every atom within 0.01 Å of its measured place."], "notes_on_the_results": {"notes": ["Relaxed Na₃Si₁₇: space group Fd-3m, 40 atoms in the primitive cell, 20.04 Å³ per atom, 2.26 g/cm³", "Neighbours: Na1 has 28 Si (12 at 3.93 and 16 at 4.01 Å). Na2 has 20 Si (2 at 3.19, 6 at 3.28 and 12 at 3.38 Å). Si1 has 4 Si at 2.37 Å and 4 Na at 3.19 Å. Si2 has 4 Si (1 at 2.37 and 3 at 2.38 Å) and 3 Na at 3.28 Å. Si3 has 4 Si (2 at 2.36, 1 at 2.38 and 1 at 2.40 Å) and 2 Na at 3.38 Å [2 more Na at 3.93 to 4.01 Å].", "Formation energy: 0.006 eV per atom, from bcc Na (space group Im-3m) and Si (space group Fd-3m).", "Magnetism: no moments survive from a start with parallel spins.", "Band gap (vdW-DF3-opt2): none, so it is a metal. Its Fermi level lies about 0.8 eV above a gap of about 0.7 eV, with 6 electrons between them for every 40 atoms. The density of states at the Fermi level, averaged over about 0.1 eV, is 0.33 per eV per atom."]}, "run_times": {"this_calculation": ["The learned potential PET-MAD, first guess at the structure, which DFT may not use (40 atoms): 10 s on 4 vCPUs (Intel Xeon).", "VASP, vdW-DF3-opt2 single point (40 atoms, 2×2×2 k-mesh, spin-polarised, light settings): 57 s on 32 vCPUs (AMD EPYC).", "The learned potential PET-OMat, finite-difference Hessian to precondition DFT's relaxation, 2 runs (40 atoms): 10 s each on 4 vCPUs (AMD EPYC).", "VASP, vdW-DF3-opt2 relaxation, 2 runs (40 atoms, 3 steps): 3.9 min (3×3×3 k-mesh) and 6.5 min (4×4×4 k-mesh) on 32 vCPUs (AMD EPYC).", "VASP, vdW-DF3-opt2 single point with band energies (40 atoms, 4×4×4 k-mesh, bands at 22 k-points): 5.3 min on 32 vCPUs (AMD EPYC).", "Together these used 8.9 vCPU-hours."]}}